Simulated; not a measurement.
{"material": "amorphous Al₉₁Zr₉ oxynitride with 41% N", "nominal_atomic_percent": {"Al": 39.87, "N": 23.03, "O": 33.15, "Zr": 3.94}, "how_its_cells_were_made": "The learned potential PET-MAD-S 1.6 cooled 6 melts of about 101 atoms (starting temperature 3500 to 4200 K) at 76 to 240 K/ps, with its pressure corrected to DFT's, to 45% of their starting temperature, and then to 300 K in a few ps. VASP, in r²SCAN+rVV10 without spin, then relaxed each glass's atoms and volume at 0 K. Springs kept the hot anions from pairing. So fast a quench leaves more disorder than a real glass has, and the composition may really crystallise or unmix.", "cell": "Number 3 of 6. One cell's values scatter about the glass's.", "atoms_in_the_cell": {"Al": 39, "N": 23, "O": 32, "Zr": 4}, "structure": {"method": "A learned potential's quench, last relaxed in r²SCAN+rVV10 by our DFT code.", "cubic_cell_side_angstrom": 10.288, "positions_angstrom": {"Al": [[3.06, 6.21, 8.98], [3.98, 1.28, 9.27], [9.62, 2.56, 1.8], [6.27, 1.57, 7.93], [10.01, 0.21, 0.08], [9.28, 0.41, 3.86], [6.08, 5.49, 8.3], [7.33, 10.19, 5.47], [5.89, 0.86, 2.95], [5.73, 7.88, 4.56], [1.96, 9.08, 9.03], [3.67, 4.07, 6.75], [3.84, 6.12, 4.5], [2.91, 6.45, 1.75], [1.68, 6.66, 6.49], [8.17, 2.69, 6.35], [3.36, 4.0, 10.21], [10.15, 0.55, 7.06], [1.5, 4.33, 2.95], [5.4, 6.56, 0.28], [4.01, 3.4, 3.32], [5.0, 1.68, 5.61], [4.21, 9.37, 1.0], [8.96, 2.47, 9.18], [9.57, 5.24, 5.38], [8.27, 9.45, 8.83], [8.18, 6.3, 0.61], [7.33, 8.74, 1.63], [0.69, 3.63, 7.46], [0.3, 8.25, 1.77], [6.46, 4.94, 5.8], [2.25, 1.53, 1.59], [2.85, 0.26, 6.72], [8.06, 6.67, 3.18], [6.83, 0.77, 0.14], [9.97, 6.65, 8.33], [7.91, 7.56, 6.49], [9.99, 8.38, 4.85], [0.55, 4.75, 0.07]], "N": [[6.61, 10.14, 8.7], [0.25, 5.53, 6.96], [4.82, 6.83, 8.8], [2.24, 5.55, 0.27], [5.89, 10.09, 1.45], [7.59, 5.19, 2.12], [9.22, 9.93, 5.6], [2.17, 3.11, 6.5], [4.34, 1.27, 7.35], [6.47, 8.66, 6.03], [3.21, 5.19, 3.09], [9.38, 0.66, 8.74], [3.67, 9.66, 9.53], [8.95, 7.56, 1.85], [8.93, 8.04, 7.93], [9.94, 2.32, 6.45], [3.03, 2.27, 0.15], [8.13, 2.29, 0.66], [2.34, 2.66, 3.05], [6.78, 1.53, 6.06], [8.83, 6.91, 4.9], [1.96, 0.43, 5.13], [0.16, 3.48, 9.17]], "O": [[3.16, 5.79, 6.1], [0.48, 1.27, 1.22], [9.68, 2.03, 3.48], [8.03, 4.21, 5.43], [1.32, 7.85, 5.26], [9.71, 6.08, 9.96], [7.14, 6.07, 7.03], [4.0, 7.87, 4.18], [5.65, 1.99, 9.66], [0.5, 4.52, 4.36], [6.72, 7.9, 3.14], [0.77, 9.04, 0.14], [0.13, 9.37, 3.28], [5.45, 4.3, 7.13], [1.78, 7.33, 8.29], [6.85, 7.55, 0.37], [0.25, 4.11, 1.69], [7.0, 5.22, 9.77], [7.63, 2.84, 8.07], [4.22, 7.55, 1.23], [5.61, 6.04, 4.74], [1.44, 10.21, 7.77], [5.5, 2.63, 2.57], [3.31, 4.53, 8.48], [4.8, 0.5, 4.29], [1.76, 7.59, 2.43], [2.95, 10.17, 2.06], [4.54, 3.35, 5.04], [7.51, 0.28, 3.63], [8.36, 9.81, 0.48], [4.8, 4.84, 0.67], [3.57, 8.92, 6.73]], "Zr": [[5.1, 8.82, 7.94], [2.51, 9.26, 3.9], [6.63, 3.79, 1.12], [1.23, 2.35, 4.95]]}}, "density": {"method": "The volume that VASP's r²SCAN+rVV10 gave after the learned potential's quench.", "known_error": "It was 4% from the measured density (root mean square) in 45 oxide glasses and dense films.", "g_per_cm3": 3.43}, "thermal_conductivity": {"method": "Calculated by the harmonic theory of Allen and Feldman, in r²SCAN+rVV10 without spin, by our plane-wave PAW DFT code. That relaxed the cell's atoms again at its volume, to 0.003 eV/Å, and found its force constants by perturbation theory, at 500 eV and Γ. They were interpolated to 4×4×4 wavevectors, with the long-ranged forces of the Born charges. A mode's diffusivity sums its couplings to the others by the heat flux, and we gave that sum's delta function a Gaussian's standard deviation of 1.6 meV, which is four spacings of the lower half of the modes. The modes have Bose–Einstein statistics, and the structure is frozen at every temperature. Anharmonicity, the long free paths of sound waves, any electrons' heat and a film's interfaces are left out.", "known_error": "It usually reads low, and it failed its check on films. For about 55 bulk oxide glasses at room temperature, it gave a median 0.8 of the measured value, and 0.65 to 1.1 for eight in ten. About a quarter of those were measured as diffusivities, which we multiplied by our own heat capacities. For 19 oxide and nitride films the median was 0.8 too, but that range was 0.5 to 1.6, and it predicted the changes between one laboratory's films no better than assuming none. In–Zn and In–Ga–Zn oxides read 0.45 to 0.75, and no oxide of Hf or Zr could be checked. Other temperatures are nearly unchecked, and the cold values can be much lower still, as Si₃N₄'s was at 100 K.", "cautions": ["Some of these results are doubtful; see the notes after them."], "at_300_k_w_per_m_k": 1.34, "along_x_y_and_z_at_300_k_w_per_m_k": [1.4, 1.26, 1.36], "by_temperature_w_per_m_k": {"100 K": 0.503, "150 K": 0.809, "200 K": 1.04, "250 K": 1.21, "300 K": 1.34, "400 K": 1.5, "500 K": 1.6, "600 K": 1.65}, "notes_on_the_results": {"cautions": ["In this cell, halving or doubling the Gaussian changes the value at 100 K by 11%."]}}, "dielectric_response": {"method": "Perturbation theory in r²SCAN+rVV10 by our DFT code, on a shifted 2×2×2 mesh, with the ions' part from the harmonic modes at Γ. One soft mode can dominate that part in a cell.", "known_error": "These weren't themselves checked against measurements. In 356 oxide cells both constants were a median 2% above those of a method in VASP, whose static constant erred by about 25% against measured oxides. That one was 1.6 to 1.8 times too high for five of nine films with much La or Zr, and only 0.4 to 0.6 of the four highest measured constants, those of Nb₂O₅, SrTa₂O₆, LaLuO₃ and a bismuth borate.", "electronic_dielectric_constant": 3.77, "static_dielectric_constant": 10.5, "mean_born_charges_e": {"Al": 2.72, "N": -2.45, "O": -2.1, "Zr": 4.46}}, "notes_on_the_results": {"remarks": ["1 of the 6 melts showed Bragg peaks at first, and ended amorphous only when cooled again, faster."]}, "run_times": ["r²SCAN+rVV10 relaxation, perturbation theory with a field and Allen–Feldman sums in our DFT code (98 atoms): 258 s on 16 vCPUs (AMD EPYC)."]}